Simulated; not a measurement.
{"formula": "NaHfAsSe", "space_group": "R3m", "property": "spin–orbit splittings at the band edges", "method": {"name": "r²SCAN with spin–orbit coupling", "program": "dft", "known_error": "In our tests on 11 semiconductors with no atom heavier than tellurium, r²SCAN's split-off energies were typically 5% under the measured ones (in Carrier and Wei, arXiv:cond-mat/0403409), while its gaps are usually too narrow, and its spin splittings have had only one test against measurement (Sakano et al., arXiv:1205.3005)."}, "notes": ["The bands, and so the gap, were made self-consistent with spin–orbit coupling, with no atom moved.", "Coordinates of k are in the reciprocal axes of the conventional cell.", "The remaining notes are on the crystal's structure and ground state.", "With spin–orbit coupling a gap in r²SCAN is usually too narrow, so it needn't be nearer the real one than the gap without."], "structure": {"cell": {"a": 3.871, "c": 21.504}, "sites": [["Na", "3a", 0, 0, 0], ["Hf", "3a", 0, 0, 0.1753], ["As", "3a", 0, 0, 0.5744], ["Se", "3a", 0, 0, 0.7647]], "relaxed_in": "r²SCAN", "starting_structure": "a calculated one from the Alexandria database"}, "values": {"r²SCAN_gap_without_the_coupling_eV": 0.71, "r²SCAN_gap_with_the_coupling_eV": 0.58, "valence_top_at": "zone-boundary point k = (0, 0, 1.5)", "conduction_bottom_at": "near k = (0, 0.44, 1)", "valence_spin_splitting_meV": 0, "valence_spin_splitting_coefficient_α_eV_Å": "under 0.05", "conduction_spin_splitting_meV": 27, "conduction_spin_splitting_coefficient_α_eV_Å": 0.57}, "ground_state": {"method": "r²SCAN", "program": "dft", "energy_above_hull_meV_per_atom": 33, "magnetic_order": "none"}, "notes_on_the_results": {"notes": ["Without the coupling, neither edge is a threefold level that lies clear of the other bands, so no split-off energy is given.", "Spins at the valence edge: the band's two branches lie within 1 meV of each other. Near the zone-boundary point k = (0, 0, 1.5) they have no splitting that is linear in k, or one with a coefficient under 0.05 eV Å.", "Spins at the conduction edge: the band's two branches lie 27 meV apart. The edge lies 0.117 Å⁻¹ from the zone-boundary point k = (0, 0.5, 1), where time reversal makes them meet, and 8.1 meV lower than the band there. Near that point they part by 2αk, with a linear coefficient α of 0.57 eV Å along [1 0 0], 0.12 along [1 2 0], and next to nothing at right angles to both. The edge's offset is partly in a direction with less splitting, and parts the levels only as 0.026 Å⁻¹ would at the largest α. The spins keep mostly to one axis, roughly along [1 3 1]. Their component along it makes up 95% of their squared length, with each direction of k weighted by its splitting squared. The points that are equivalent to it, or nearly, have other axes, and over them all the share is 41%. Rashba's pattern makes up 65% of the spins' squared length, with the same weights.", "The remaining notes are on the crystal's structure and ground state.", "At its size, the gap in r²SCAN is typically 20 to 40% too narrow, by our tests, and can be under half the real one."]}, "run_times": {"this_property": ["r²SCAN+SOC single point with band energies (4 atoms, 196 k-points, with a search for the band edges over many further k-points): 5 s on 16 vCPUs (AMD EPYC)."]}}